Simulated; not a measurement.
{"material": "amorphous SiO₂/largely crystalline HfO₂ with an oxide layer of 50% Dy and 50% Sn", "family": "dipole layers between amorphous silica and largely crystalline hafnia", "design": {"dopant": "Sn", "codopant": "Dy", "share": 50}, "added_cations_1e14_per_cm2": {"Dy": 3.63, "Sn": 3.63}, "method": "Learned potentials made this structure. NEP89 quenched the two films, and PET-MAD relaxed them, and then, with every mass set to 25 u, melted the middle of the stack at 5000 K, held it at 3200 K for 4.5 ps, cooled it to 1400 K in 9 ps and then to 100 K, and relaxed it. r²SCAN in our DFT code at 500 eV (PAW, Γ point, dipole correction) then relaxed it for up to 12 steps, towards 0.12 eV/Å. Atoms tagged 0 stayed where the potentials put them, and those tagged 2 moved as one body. The undoped stacks' and crystalline oxides' values were calculated beforehand in our DFT code, with the same PAW files. A threshold shift is the vacuum step of a blank, which is the same stack with a layer of HfO₂, less this stack's. The learned potential is poor for open 4f shells, so it melted Y in place of Dy, and only the DFT relaxation tells the two apart. There Dy is trivalent, with its 4f electrons held in the core, so their levels are left out of the gap.", "check_against_measurements": "This method missed its check: for six elements, differences between mean shifts were 0.32 V off, where 0.25 was allowed and predicting no change gives 0.44. That supports a large change's direction, and not its size. The other quantities are unchecked. Measured with Dy alone, in other stacks: about −0.25 V from a 1 nm cap, of which an unknown share reached the interface (Van Elshocht et al., Journal of Vacuum Science and Technology B 27, 209, 2009). No measured shift was compared for Sn.", "limits": "There is no silicon channel, gate metal or fixed charge, and the layer was put at the interface by hand. The potentials have no explicit long-range electrostatics. PET-MAD's energies favour large dipoles more than r²SCAN's do, so it probably exaggerates differences between layers. The slab's free faces can set its gap. The melt's height is fixed by an assumed volume for each oxide, which the added thickness mostly repeats.", "note": "This is one small glass. Its step scatters from glass to glass by 0.6 to 1.2 V, depending on the layer, so only the mean of many is a prediction. A state's shares are as our DFT code divides it among the atoms, and another division would give other shares.", "caution": "Some of these results are doubtful; see the notes after them.", "zero_of_the_shifts": "The blank only adds HfO₂ to HfO₂, which should shift nothing, yet its vacuum step lies 0.26 ± 0.05 V from that of the stack with no layer, for an unknown cause. So the zero of these shifts is unsure by about that much, and those from the blank were mostly more negative than the measured ones. This layer's mean shift is negative from the blank and positive from the stack with no layer, so the calculation doesn't show which way it moves a threshold.", "threshold_shift_of_all_cells_V": {"mean": -0.231, "standard_error": 0.069, "cells": 121, "mean_from_the_stack_with_no_layer": 0.03}, "r2SCAN": {"vacuum_step_hafnia_less_silica_eV": -0.695, "slab_gap_eV": 3.14, "highest_filled_state_shares": {"O": 0.95, "Si": 0.0, "Hf": 0.03, "Sn": 0.01, "Dy": 0.01}, "lowest_empty_state_shares": {"O": 0.6, "Si": 0.08, "Hf": 0.02, "Sn": 0.3, "Dy": 0.01}, "threshold_shift_V": -0.052, "largest_force_left_eV_per_angstrom": 0.447, "dopants": {"Dy": {"effective_coordination_number": 4.98, "oxygen_bond_angstrom": 2.251, "share_of_its_oxygens_on_Si": 0.21, "share_of_its_oxygens_on_Hf": 0.84}, "Sn": {"effective_coordination_number": 5.17, "oxygen_bond_angstrom": 2.027, "share_of_its_oxygens_on_Si": 0.42, "share_of_its_oxygens_on_Hf": 0.63}}, "Si_O_Si_bridges": 41, "oxygens_on_one_Si": 14, "O_O_bonds": 0}, "structure_from_the_learned_potentials": {"cell_angstrom": [10.5, 10.5, 29.0], "elements": "O Si Si O Si Si O O O O O O O O Si Si O Si O O Si O Si O O O O O O O O O Si Si Si Si O Si O O O O O O O O O Si Si Si O O Si O Si Si Si O O Si O Si O O O O O O O O Si O O O O Hf O Hf Hf O O Hf O O Hf O O O O O O O O O Hf O O O O Hf Hf O Hf Hf Hf O O Hf O Hf O O Hf Hf Hf O Hf O Hf Hf O Hf O O O O O O O O O O O O Hf O O Hf O O Hf Hf O O O O O O O O O Sn O O O Dy Sn O Dy O Sn Dy Dy O Sn O", "tags": "0011110101001001111010101000011110000011100111111000010001011110000010012121122121112112222211121212122112222122222112121111111221211112222112121111111111111111111111", "positions_angstrom": [[3.792, 8.636, 7.602], [7.759, 6.128, 5.869], [9.727, 1.029, 9.292], [4.912, 9.937, 12.158], [10.452, 8.74, 8.836], [1.554, 10.322, 10.705], [2.529, 9.743, 5.673], [3.949, 4.933, 9.781], [0.84, 8.974, 7.476], [9.732, 7.315, 8.987], [9.82, 1.981, 8.004], [0.315, 0.647, 5.984], [0.926, 8.887, 10.198], [5.934, 2.507, 5.578], [5.158, 8.145, 8.343], [7.651, 0.9, 11.437], [7.966, 4.08, 11.813], [3.136, 1.408, 8.905], [6.532, 8.855, 15.036], [5.305, 6.587, 7.961], [3.348, 0.522, 15.401], [7.894, 6.068, 7.48], [3.169, 3.752, 10.622], [7.062, 10.428, 5.533], [6.532, 3.275, 9.52], [6.581, 5.103, 5.421], [7.075, 1.338, 7.73], [5.059, 8.904, 5.295], [7.426, 7.683, 5.46], [5.309, 8.452, 9.907], [3.324, 7.876, 11.455], [2.585, 2.833, 9.4], [7.298, 4.439, 10.351], [0.003, 4.905, 6.008], [1.467, 10.311, 6.757], [2.9, 5.617, 5.802], [6.392, 8.9, 7.6], [5.436, 4.038, 5.886], [0.386, 5.684, 13.199], [2.012, 4.311, 11.638], [6.32, 0.946, 10.426], [0.161, 3.307, 5.854], [8.515, 2.015, 5.682], [4.096, 2.696, 11.466], [1.881, 10.387, 12.265], [8.696, 1.574, 10.376], [0.608, 0.984, 10.136], [8.722, 3.245, 13.017], [6.128, 1.754, 9.004], [7.073, 1.446, 6.112], [10.377, 5.223, 7.606], [4.625, 1.343, 8.31], [3.629, 8.592, 5.966], [8.665, 4.903, 9.609], [6.535, 8.962, 5.961], [9.963, 1.967, 6.384], [4.356, 5.309, 8.226], [1.952, 4.05, 14.382], [9.2, 5.596, 5.286], [1.081, 4.231, 13.04], [3.054, 0.286, 10.126], [4.803, 8.448, 11.465], [9.407, 9.98, 8.876], [1.372, 5.433, 5.334], [4.016, 4.548, 5.215], [2.956, 5.472, 7.427], [5.168, 4.098, 7.501], [2.117, 0.875, 7.831], [10.345, 3.121, 12.854], [3.246, 7.139, 5.394], [9.157, 5.873, 8.459], [7.887, 1.832, 12.79], [4.28, 7.412, 23.785], [6.537, 6.659, 18.578], [0.782, 10.226, 23.74], [2.013, 8.38, 15.581], [4.49, 0.991, 19.48], [0.782, 3.606, 22.25], [4.282, 8.858, 22.263], [5.481, 3.775, 17.865], [6.034, 5.021, 21.769], [4.654, 7.781, 18.344], [4.147, 6.183, 19.412], [5.578, 5.762, 14.352], [4.281, 3.605, 22.253], [3.049, 7.04, 14.212], [2.604, 3.974, 17.761], [6.034, 10.271, 21.779], [0.781, 4.971, 23.725], [7.78, 10.225, 23.74], [7.784, 4.972, 23.726], [2.532, 5.02, 21.77], [7.709, 4.186, 20.058], [4.126, 1.267, 16.586], [2.725, 10.322, 19.612], [7.779, 2.168, 23.781], [8.472, 7.113, 16.232], [7.779, 7.412, 23.784], [10.429, 1.998, 16.344], [6.031, 6.267, 23.355], [6.14, 10.343, 19.712], [4.28, 2.166, 23.784], [0.782, 8.859, 22.266], [2.554, 4.931, 19.683], [9.18, 0.193, 19.678], [2.532, 2.491, 21.968], [9.532, 7.745, 21.974], [7.782, 8.858, 22.264], [9.53, 10.271, 21.784], [5.944, 4.876, 19.454], [6.031, 7.744, 21.972], [2.531, 10.272, 21.781], [9.531, 6.266, 23.356], [9.53, 1.024, 23.364], [2.531, 6.267, 23.355], [0.785, 9.413, 19.943], [7.891, 8.088, 17.785], [0.782, 2.168, 23.78], [0.809, 7.937, 18.512], [6.031, 1.02, 23.362], [3.81, 9.452, 15.082], [0.648, 2.857, 17.928], [0.396, 8.818, 16.795], [7.509, 1.202, 19.751], [1.247, 6.397, 19.622], [6.07, 9.205, 18.011], [7.766, 9.071, 20.135], [9.531, 2.492, 21.97], [4.286, 10.224, 23.737], [1.49, 6.534, 16.469], [4.283, 4.971, 23.726], [4.21, 3.694, 20.133], [10.122, 1.746, 19.128], [8.369, 7.122, 13.276], [10.171, 0.084, 16.107], [9.532, 5.02, 21.768], [6.03, 2.492, 21.969], [7.78, 3.607, 22.251], [2.532, 7.746, 21.973], [8.904, 9.996, 17.751], [6.979, 5.773, 12.949], [2.531, 1.022, 23.363], [9.423, 7.32, 18.835], [0.782, 7.412, 23.784], [8.34, 4.324, 14.181], [10.114, 4.556, 17.496], [2.205, 1.472, 18.589], [0.73, 8.39, 14.165], [6.406, 5.628, 10.945], [1.78, 0.104, 15.689], [9.044, 10.294, 14.595], [4.036, 2.452, 18.18], [5.767, 7.659, 12.562], [4.352, 9.032, 20.145], [4.307, 7.134, 16.495], [9.854, 5.719, 15.501], [3.674, 0.913, 12.269], [3.59, 1.469, 14.109], [1.55, 7.424, 12.512], [2.756, 8.825, 18.171], [4.981, 7.722, 14.59], [9.575, 5.226, 19.532], [3.159, 5.247, 15.72], [7.893, 9.881, 11.89], [7.928, 8.999, 13.677], [0.858, 3.831, 20.05]]}, "structure_after_r2SCAN": {"cell_angstrom": [10.5, 10.5, 29.0], "elements": "O Si Si O Si Si O O O O O O O O Si Si O Si O O Si O Si O O O O O O O O O Si Si Si Si O Si O O O O O O O O O Si Si Si O O Si O Si Si Si O O Si O Si O O O O O O O O Si O O O O Hf O Hf Hf O O Hf O O Hf O O O O O O O O O Hf O O O O Hf Hf O Hf Hf Hf O O Hf O Hf O O Hf Hf Hf O Hf O Hf Hf O Hf O O O O O O O O O O O O Hf O O Hf O O Hf Hf O O O O O O O O O Sn O O O Dy Sn O Dy O Sn Dy Dy O Sn O", "tags": "0011110101001001111010101000011110000011100111111000010001011110000010012121122121112112222211121212122112222122222112121111111221211112222112121111111111111111111111", "positions_angstrom": [[3.792, 8.636, 7.602], [7.759, 6.128, 5.869], [9.713, 0.969, 9.249], [4.872, 10.118, 12.107], [10.458, 8.733, 8.833], [1.534, 10.315, 10.737], [2.529, 9.743, 5.673], [3.953, 4.953, 9.782], [0.84, 8.974, 7.476], [9.757, 7.297, 8.988], [9.82, 1.981, 8.004], [0.315, 0.647, 5.984], [0.902, 8.888, 10.195], [5.934, 2.507, 5.578], [5.158, 8.145, 8.343], [7.558, 0.634, 11.305], [8.021, 3.703, 11.686], [3.144, 1.35, 8.916], [6.47, 8.291, 15.021], [5.305, 6.587, 7.961], [3.184, -0.049, 15.336], [7.894, 6.068, 7.48], [3.155, 3.748, 10.57], [7.062, 10.428, 5.533], [6.519, 3.24, 9.456], [6.581, 5.103, 5.421], [7.075, 1.338, 7.73], [5.059, 8.904, 5.295], [7.426, 7.683, 5.46], [5.258, 8.475, 9.902], [3.196, 8.118, 11.423], [2.646, 2.808, 9.357], [7.322, 4.315, 10.347], [0.003, 4.905, 6.008], [1.467, 10.311, 6.757], [2.9, 5.617, 5.802], [6.392, 8.9, 7.6], [5.436, 4.038, 5.886], [0.259, 5.286, 13.125], [1.864, 4.34, 11.395], [6.24, 0.881, 10.347], [0.161, 3.307, 5.854], [8.515, 2.015, 5.682], [4.006, 2.761, 11.564], [1.76, 10.61, 12.286], [8.629, 1.392, 10.326], [0.594, 0.941, 10.072], [8.736, 2.816, 12.864], [6.108, 1.729, 8.972], [7.073, 1.446, 6.112], [10.377, 5.223, 7.606], [4.625, 1.343, 8.31], [3.629, 8.592, 5.966], [8.64, 4.933, 9.628], [6.535, 8.962, 5.961], [9.963, 1.967, 6.384], [4.356, 5.309, 8.226], [2.104, 3.5, 13.896], [9.2, 5.596, 5.286], [1.006, 3.906, 12.817], [3.033, 0.255, 10.133], [4.688, 8.638, 11.428], [9.382, 9.939, 8.79], [1.372, 5.433, 5.334], [4.016, 4.548, 5.215], [2.956, 5.472, 7.427], [5.168, 4.098, 7.501], [2.117, 0.875, 7.831], [10.339, 2.739, 12.616], [3.246, 7.139, 5.394], [9.157, 5.873, 8.459], [7.833, 1.459, 12.716], [3.723, 7.106, 23.284], [5.968, 6.292, 18.105], [0.225, 9.92, 23.24], [1.883, 7.746, 15.235], [3.889, 0.712, 19.376], [0.225, 3.3, 21.75], [3.725, 8.552, 21.762], [4.787, 3.526, 17.288], [5.477, 4.715, 21.268], [4.109, 7.43, 17.994], [3.614, 5.845, 19.059], [5.434, 5.375, 14.135], [3.724, 3.3, 21.752], [2.997, 6.532, 13.795], [2.101, 3.51, 17.348], [5.476, 9.965, 21.278], [0.224, 4.666, 23.225], [7.222, 9.92, 23.239], [7.227, 4.667, 23.225], [1.975, 4.714, 21.269], [7.125, 3.808, 19.538], [3.849, 0.444, 16.728], [2.18, 9.938, 19.151], [7.222, 1.862, 23.28], [7.873, 6.275, 15.922], [7.222, 7.107, 23.283], [10.12, 1.409, 15.884], [5.473, 5.962, 22.855], [5.584, 10.034, 19.186], [3.722, 1.86, 23.283], [0.225, 8.554, 21.765], [1.961, 4.636, 19.172], [8.657, -0.168, 19.167], [1.975, 2.185, 21.467], [8.975, 7.439, 21.473], [7.224, 8.553, 21.764], [8.973, 9.966, 21.283], [5.386, 4.547, 18.964], [5.473, 7.439, 21.472], [1.974, 9.966, 21.28], [8.974, 5.961, 22.855], [8.973, 0.718, 22.864], [1.974, 5.962, 22.855], [0.217, 9.125, 19.52], [7.304, 7.61, 17.143], [0.224, 1.862, 23.279], [0.069, 7.69, 18.09], [5.474, 0.715, 22.862], [3.67, 8.975, 14.803], [0.152, 2.413, 17.465], [-0.045, 7.922, 16.085], [6.966, 0.826, 18.89], [0.668, 6.105, 19.012], [5.54, 8.798, 17.563], [7.201, 8.811, 19.671], [8.973, 2.187, 21.469], [3.728, 9.918, 23.236], [1.399, 5.84, 15.878], [3.725, 4.666, 23.225], [3.662, 3.376, 19.635], [9.555, 1.45, 18.72], [8.236, 6.746, 13.141], [10.006, -0.522, 15.625], [8.975, 4.714, 21.267], [5.472, 2.186, 21.468], [7.223, 3.301, 21.75], [1.975, 7.44, 21.472], [8.837, 9.381, 17.32], [7.054, 5.206, 13.062], [1.974, 0.717, 22.862], [8.768, 6.899, 18.374], [0.224, 7.106, 23.284], [8.326, 3.852, 14.06], [9.747, 4.145, 17.028], [1.668, 1.069, 18.161], [0.804, 8.038, 13.662], [6.409, 5.374, 11.123], [1.598, -0.501, 15.48], [8.809, 9.726, 14.194], [3.529, 2.064, 17.915], [5.638, 7.784, 12.509], [3.8, 8.693, 19.652], [3.9, 6.729, 16.142], [9.746, 5.512, 15.235], [3.546, 1.009, 12.4], [3.603, 1.149, 14.321], [1.588, 6.932, 12.14], [2.141, 8.369, 17.722], [4.821, 7.302, 14.377], [9.012, 4.806, 18.999], [3.152, 4.636, 15.424], [7.708, 9.568, 11.586], [7.525, 8.58, 13.31], [0.324, 3.516, 19.587]]}, "notes_on_the_results": {"known_limit": "Where our DFT code holds a lanthanide's 4f shell in the core, it uses pslibrary's PAW files with an added f projector. That projector was set by agreement with VASP, so a repeat in VASP isn't wholly independent. "}, "run_times": ["melt and quench of 2 cells with the learned potential PET-MAD, 64 runs (166 atoms): 2,540 to 7,335 s each on 4 vCPUs (AMD EPYC, Intel Xeon).", "r²SCAN relaxation in our DFT code, 127 runs (166 atoms): 110 to 2,167 s each on 16 vCPUs (AMD EPYC, Intel Xeon).", "HSE06 single point in our DFT code, 3 runs (166 atoms): 571 to 743 s each on 16 vCPUs (AMD EPYC)."]}